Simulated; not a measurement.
{"formula": "Al6Ge5", "space_group": "R-3c", "property": "barrier to an atom's migration", "of": {"atom": "Al", "mechanism": "interstitial", "path": "the easiest that leads in all three directions"}, "method": {"name": "r²SCAN in a supercell, on paths from nudged elastic bands in the learned potential PET-OMat", "program": "The DFT code, with UPET 0.3.1 and ASE 3.30 for the paths", "known_error": "For insulators' own interstitials we have compared only four barriers with measurements, and plain r²SCAN was 0.2 to 0.4 eV too low for F in three fluorites, and 0.06 for Ag in AgBr."}, "notes": ["The barrier is the least energy, above the lowest form of one isolated interstitial, at which the hops that were found join into one network in three directions. The energy to make the interstitial, its binding to other defects, and zero-point motion are left out.", "The potential's own figures and the hops' lengths come from structures that the learned potential PET-OMat relaxed and DFT didn't. The potential was trained on PBE.", "The limiting hop is that of DFT's path, and needn't be the one that sets the potential's own barrier.", "Within one search, any second potential only recalculates the energies, with no atom moved, and its figures aren't given here.", "The search follows a limited number of forms and hops, and can miss a lower path.", "Fixed settings of the search for hops, unless a run says otherwise: BFGS relaxes the defect's forms to 0.015 eV/Å or for 150 steps, whichever comes first. Each hop is first relaxed halfway along, in up to 5 of the roomiest ways past the atoms in between. Only hops that may bear on a barrier, and a few more, get a band, by one of those ways. Another way gets one only if its middle lies below that band's top, so a lower way can be missed. A band starts with 5 to 9 images between its ends, and has springs of 1 eV/Å² and the improved tangent. FIRE moves it to 0.3 eV/Å or for 25 steps, and then, with its top image climbing and looser limits for the others, to 0.04 eV/Å or for 80 steps. A band that passes a resting place is split there. A top image that hasn't settled is then moved on its own, by BFGS. A hop is given up if its ends relax to other places, if over 0.12 eV/Å is left on its top image, or if an atom jumps over 2.2 Å between images. In a larger cell BFGS relaxes each form and saddle to 0.01 eV/Å or for 110 steps, with a saddle kept from moving along its band. Any band still running 120 minutes into the search is stopped, and so is any relaxation at 180 minutes.", "Fixed settings of DFT's correction of a hop: it takes up to 10 quasi-Newton steps, which start from the potential's force constants and move no atom over 0.2 Å. They end once the next is predicted to change the energy by under 0.02 eV, or 0.06 after the last that is allowed, and that change is added. A saddle whose first forces reach 0.15 eV/Å (rms) is also tested by a step off it, if any step is left."], "caution": "Some of these results are doubtful; see the notes after them.", "values": {"barrier_in_all_three_directions_eV": 0.25, "hops_calculated_in_DFT": [{"between": "form B and form D", "length_Å": 0.95, "saddle_above_the_lowest_form_eV": 0.15}, {"between": "form A and form D", "atoms_move_in_step": false, "atoms_move_by_Å": [0.98, 0.9], "saddle_above_the_lowest_form_eV": 0.16}, {"between": "form B and form E", "atoms_move_by_Å": [1.68, 1.58], "saddle_above_the_lowest_form_eV": 0.23}, {"between": "form C and form C", "atoms_move_in_step": false, "atoms_move_by_Å": [2.65, 2.07, 0.88], "saddle_above_the_lowest_form_eV": 0.25}, {"between": "form A and form E", "atoms_move_by_Å": [1.72, 0.79], "saddle_above_the_lowest_form_eV": 0.33}], "energy_above_the_lowest_form_eV": {"form A": 0.0, "form B": 0.05, "form C": 0.09, "form D": 0.15, "form E": 0.22}, "neighbours_of_the_atom_that_moves_farthest": {"at_the_limiting_saddle": "3 Ge at 2.44 to 2.58 Å and 3 Al at 2.58 to 3.01 Å", "nearest_other_atom_there": "Al at 3.18 Å", "nearest_Ge_there_had_they_not_moved": "2.10 to 2.69 Å"}, "by_the_learned_potential_alone": {"barrier_in_all_three_directions_without_size_correction_eV": 0.31, "energies_along_the_limiting_hop_without_size_correction_eV": [0.06, 0.07, 0.1, 0.29, 0.42, 0.17, 0.06], "limiting_hop_bows_by_Å": 0.6}}, "structure": {"cell": {"a": 11.456, "c": 11.665}, "sites": [["Al", "36f", 0.0763, 0.2388, 0.4091], ["Ge", "12c", 0, 0, 0.1435], ["Ge", "18e", 0.3498, 0, 0.25]], "relaxed_in": "r²SCAN", "starting_structure": "a calculated one from the Materials Project"}, "ground_state": {"method": "r²SCAN", "program": "dft", "energy_above_hull_meV_per_atom": 47, "magnetic_order": "none"}, "notes_on_the_results": {"notes": ["The barrier in all three directions came out 0.08 eV below that of the easiest path, which can't be so. The two calculations differ in their size corrections or in the hops that they took to DFT, and both are that unsure.", "The supercell has 66 atoms and repeats every 11.5 Å, with the crystal's lattice held. The supercell is neutral, but its interstitial may pass charge to the crystal's bands, and a real one may be charged. PET-MAD was tried first, but didn't reach the saddle of a hop that might decide the barrier.", "As the potential relaxes it in this supercell, without DFT, the interstitial can rest in several forms. Form A is a pair of Al atoms 2.69 Å apart, in place of one on a site of Al. Form B, which is 0.05 eV higher, is at (0.47, 0.22, 0.05), with 4 Ge at 2.45 to 2.64 Å and 4 Al at 2.63 to 2.92 Å. Form C, which is 0.06 eV higher, is a pair of Al atoms 2.62 Å apart, in place of one on a site of Al. Form D, which is 0.20 eV higher, is at (0.49, 0.16, 0.08), with 4 Ge at 2.51 to 2.67 Å and 4 Al at 2.64 to 2.73 Å. Form E, which is 0.25 eV higher, is spread out, with 3 Al atoms off their sites in place of 2, whose sites span 3.22 Å.", "The path also needs 1 other kind of hop, with a lower saddle, which this calculation left to the potential.", "The barrier isn't corrected for the strain between the defect and its periodic copies, which is often worth 0.1 eV. The potential's correction, from a cell of 198 atoms (16.4 Å), wasn't applied, since not every form and saddle could be followed into that cell.", "With the interstitial at rest the supercell has a filled level that is no lower than the bottom of the crystal's conduction band, so the interstitial itself is probably charged.", "The interstitial and the saddle were both started with a spin, and ended with none.", "On the potential's interstitial and saddle, r²SCAN found forces of 0.13 eV/Å (rms). Relaxing them in r²SCAN moved atoms by up to 0.21 Å. That took 1 step for the interstitial and 2 steps for the saddle.", "Of 52 candidate hops, the potential has a finished band for 27. With no correction for the cell's size, it has the limiting hop's top at 0.42 eV. The lowest hops that this calculation left to the potential are one from form A to form B, of 0.98 Å, with its top at 0.06 eV; one from form B to form C, of 0.88 Å, at 0.07 eV; one from form B to form C, in which 2 atoms move, but not in step, by 2.16 and 0.88 Å, at 0.10 eV. Those with no finished band include one from form A to form C, in which 3 atoms move, by 2.64, 2.00 and 0.88 Å, whose roughly relaxed middle lies at 0.60 eV.", "The easiest path takes 0.33 eV, by a calculation that rests partly on structures which only the potential relaxed.", "The remaining notes are on the crystal's structure and ground state.", "At its size, the gap in r²SCAN is typically 20 to 40% too narrow, by our tests, and can be under half the real one."]}, "run_times": {"this_property": ["The learned potential PET-MAD, relaxations and nudged elastic bands for an interstitial's hops, then single points of the smaller cell in PET-OMat (67 atoms, at least 51 paths, minima and saddles relaxed again with 199 atoms): 46 min on 16 vCPUs (Intel Xeon).", "The learned potential PET-OMat, relaxations and nudged elastic bands for an interstitial's hops, then single points of the smaller cell in PET-MAD (67 atoms, at least 27 paths, minima and saddles relaxed again with 199 atoms): 24 min on 16 vCPUs (AMD EPYC).", "The learned potential PET-OMat, finite-difference Hessian to precondition DFT's steps, 10 runs (67 atoms): 30 to 68 s each on 4 vCPUs, summing to 7.5 min.", "r²SCAN single point, 21 runs (67 atoms, 9 k-points, spin-polarised): 48 s to 2.5 min each on 16 vCPUs (AMD EPYC), summing to 25 min.", "Together these used 26 vCPU-hours."]}}